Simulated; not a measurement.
{"formula": "GeAt4O12", "space_group": "P-1", "property": "point defect", "of": {"defect": "At on Ge's site"}, "method": {"name": "r²SCAN supercell at one k-point, searched from several starting structures in PBEsol, relaxed in VASP, given its energies by single points in our DFT code, corrected for its size, and set against HSE06's band edges", "program": "VASP 6.6.1 for the supercells' structures, with our DFT code for their energies, our DFT code for the band edges and the permittivity, and pydefect 0.10.1 for the correction", "known_error": "This sort of defect wasn't checked systematically, but donors' levels deeper than 0.1 eV were 0.4 eV from measured ones on average, and anion vacancies' 0.6 eV; formation energies were 0.5 eV off for Schottky and Frenkel pairs, nearly all in halides, and a like calculation of neutral oxygen vacancies was 0.8 eV off. All those tests but the oxygen vacancies' had VASP's energies for the supercells, and not our DFT code's. The cells weren't relaxed again in our DFT code, which would usually change the energies only slightly."}, "notes": ["Charges from +3 to −1 were calculated, in a supercell of 68 atoms whose images lie 10.1 Å apart. There, at one mean-value k-point, away from Γ, VASP relaxed 18 defect structures with PBEsol, and then, with r²SCAN, the best at each charge that the defect held. A relaxation stops, often at its first step in the second functional, once it is predicted to gain under 4 meV more in the first or 8 meV in the second, and that gain is counted. One that runs out of steps may have up to 50 meV left. The size correction (after Kumagai and Oba) uses a static permittivity of 14 to 34 by axis.", "The remaining notes are on the crystal's structure and ground state.", "Nearly all the compounds of At from which the hull is built are copies of like elements' compounds, so a missing competing phase is likelier than usual.", "Spin–orbit coupling, left out unless a result names it, is strong in At. In our r²SCAN tests it raised four astatides' formation energies by 0.2 eV per At atom, lowered KAtF₄'s by as much, and narrowed the astatides' gaps by up to 0.9 eV.", "The gap in r²SCAN is typically 20 to 30% too narrow, by our tests.", "With spin–orbit coupling a gap in r²SCAN is usually too narrow, so it needn't be nearer the real one than the gap without."], "caution": "Some of these results are doubtful; see the notes after them.", "structure": {"cell": {"a": 5.065, "b": 6.019, "c": 8.132, "alpha": 88.39, "beta": 87.1, "gamma": 89.83}, "sites": [["Ge", "1a", 0, 0, 0], ["At", "2i", 0.0113, 0.7181, 0.3345], ["At", "2i", 0.4894, 0.7794, 0.728], ["O", "2i", 0.1593, 0.2391, 0.8773], ["O", "2i", 0.1894, 0.0426, 0.1934], ["O", "2i", 0.179, 0.5712, 0.6087], ["O", "2i", 0.2694, 0.1092, 0.5484], ["O", "2i", 0.2723, 0.8001, 0.9319], ["O", "2i", 0.3437, 0.4954, 0.2167]], "relaxed_in": "r²SCAN", "starting_structure": "a guess, made by putting other elements into another crystal's structure, with its cell estimated from like compounds, by learned potentials and a fit to DFT's volumes"}, "values": {"host_band_gap_eV": 3.3, "stable_charges": [1], "further_charges_may_be_stable": true, "transition_levels": [], "formation_energy_with_fermi_level_at_valence_band_top_eV": {"+1": -1.18}, "formation_energy_with_fermi_level_in_mid_gap_eV": 0.47, "growth_for_these_energies": {"chemical_potentials_from_elements_at_0_K_eV": {"At": 0.0, "Ge": -4.53}, "in_equilibrium_with": ["the phases into which the crystal would decompose, in its place", "elemental At", "solid At₂O₅ (structure by analogy)", "solid GeO₂ from the Materials Project"]}}, "ground_state": {"method": "r²SCAN", "program": "our DFT code", "energy_above_hull_meV_per_atom": 58, "magnetic_order": "none"}, "notes_on_the_results": {"notes": ["Aligned by the mean electrostatic potential, HSE06's valence-band top lies 0.57 eV below r²SCAN's, and its conduction-band bottom 0.25 eV above r²SCAN's, whose gap is 2.48 eV with the supercell's settings. These values leave out spin–orbit coupling, which narrows the ground state's gap by 0.44 eV. Unless it is said below, a deep level stays put while those edges move, so its depth changes by that edge's shift.", "The formation energies and levels are from single points in our DFT code with r²SCAN, at the same k-point, on the structures that VASP relaxed: the perfect cell's and the defect's at charges of +3, +1, 0 and −1. The elements' energies are our DFT code's too, as the chemical potentials are. The structures, the spins, the orbitals that decide which states count and the relaxation that follows a capture are VASP's. So are r²SCAN's own gap and band edges above.", "At a charge of +3, it has 6 O at 1.98 to 2.01 Å, where Ge had 6 O at 1.90 Å. At a charge of +1, it has 6 O at 2.11 to 2.15 Å, where Ge had 6 O at 1.90 Å. At a charge of −1, it has 5 O at 2.06 to 2.36 Å, where Ge had 6 O at 1.90 Å (of which 1 O is now 2.66 Å away), and lies 0.6 Å off the site, and one O atom has moved 0.8 Å away from the defect's site.", "By these energies the crystal can't form from O₂ at 1000 K and 1 bar (−1.10 eV for O), so, of the growths that its competing phases allow, the one that needs the least of that gas is taken, whether or not it is the best. These energies put the crystal 58 meV per atom above its competing phases of other formulas, so it is taken as level with them, which narrows the chemical potentials' range or fixes them.", "The following capture's numbers are only for information, and aren't settled, since the energy of one of its two charges isn't. At a charge of −1 the defect can capture a hole from the valence-band top, which frees 2.61 eV. The atoms then move, by 11.2 amu^½ Å in mass-weighted distance, and give 0.70 eV to phonons, so the emission peaks at 1.91 eV. Of that relaxation, 0.23 eV is the correction for the cell's size, mostly for the ions' polarisation beyond it. The motion and its forces are only those within the cell. By the forces that set off that motion, the phonons' mean energy is 46 meV, and so the Huang–Rhys factor is 15. That makes the band 0.42 eV wide at half its height in the cold, and 0.50 eV at 300 K. The two states' parabolas cross 1.3 eV up, which is the classical barrier to capture without light. Any error in HSE06's gap passes into these energies. This capture is at the level (0/−1), 2.61 eV above the valence-band top and 0.69 eV below the conduction-band bottom. That isn't among the levels above, since the state at a charge of 0 misses being stable by 0.10 eV where it comes nearest. In that state, with one unpaired electron and 44% of the atoms' spin on one At, it has 6 O at 2.13 to 2.28 Å, where Ge had 6 O at 1.90 Å.", "Not every starting structure settled in the search for a distortion that traps an electron at a charge of +3, so a lower state at a charge of +2 may have been missed.", "These further numbers aren't settled. With a calculated band mass of 1 free-electron masses, a hydrogen-like model would bind the electron at a charge of +2 by roughly 0.3 eV, though it doesn't hold for so tight an orbit.", "At a charge of +3, but for the move of the valence-band top to HSE06's, holes are bound hardly more deeply than in the perfect crystal, if at all, and may lie on the host. So that charge isn't counted. At a charge of −1, but for the move of the conduction-band bottom to HSE06's, electrons are bound hardly more deeply than in the perfect crystal, if at all, and may lie on the host. So that charge isn't counted. Whether a charge more positive than +1 is stable isn't known, since that turns on an energy that this method can't give. Whether a charge more negative than +1 is stable isn't known, since that turns on an energy that this method can't give.", "These numbers aren't settled, and are only for information. With the Fermi level at the valence-band top, the formation energy came out at −2.31 eV at a charge of +3, 1.62 eV at 0 and 4.23 eV at −1. Counted from the valence-band top, the runs put the level (+3/+1) at 0.56 eV and the level (+1/−1) at 2.71 eV.", "With the Fermi level less than 1.18 eV above the valence-band top its energy is below zero, so it would form until it had pushed the Fermi level back. No growth is in equilibrium with so unstable a crystal. Its own atoms' chemical potentials are on average 0.06 eV higher than those that are used, and one element's may be many times that, which would shift the formation energies, but not the levels.", "Only the nearest neighbours are listed, so longer bonds may be left out. HSE06 often makes so wide a gap too narrow, by a few tenths of an eV or, in the widest, by over 2 eV, so levels may lie further from one edge or both than is given, and one just inside the true gap may be missed. The edges' error also passes into the formation energies of charged states, and of those with a shallow or localised carrier."]}, "run_times": {"this_property": ["Our DFT code, r²SCAN single point, 6 runs: from 19 s (17 atoms, 40 k-points) to 3.9 min (68 atoms, 1 k-point, spin-polarised) on 4 vCPUs, summing to 11 min.", "Our DFT code, HSE06 single point with band energies (17 atoms, 40 k-points, bands at 2 k-points): 2.3 min on 16 vCPUs (Intel Xeon).", "Our DFT code, r²SCAN single point with band energies (17 atoms, 80 k-points, bands at 4 k-points): 17 s on 16 vCPUs (Intel Xeon).", "Our DFT code, r²SCAN DFPT Γ-point phonons, permittivity and Born charges with their ground state (17 atoms, 72 k-points, 384-point k-mesh for the field's response in a reduced basis): 45 min on 16 vCPUs (Intel Xeon).", "pydefect, finite-size charge corrections, 19 runs: 2 to 4 s each on 4 vCPUs, summing to 46 s.", "Its runs, timed or not, include those on the perfect crystal, and any on an element, but not those behind its hull of competing phases."]}}